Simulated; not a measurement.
{"formula": "Sc5Bi", "space_group": "Cmmm", "property": "a calculation that gave no result", "of": {"calculation": "magnetocrystalline anisotropy", "settings": {"functional": "r2SCAN", "self-consistent": false}}, "method": {"name": "magnetocrystalline anisotropy, for the crystal as relaxed in r²SCAN", "program": "dft"}, "notes": ["The remaining notes are on the crystal's structure and ground state.", "r²SCAN can give a metal moments that are too large, or that the real one lacks, and can choose the wrong order."], "structure": {"cell": {"a": 4.495, "b": 14.646, "c": 4.439}, "sites": [["Sc", "2a", 0, 0, 0], ["Sc", "4i", 0, 0.3306, 0], ["Sc", "4j", 0, 0.1673, 0.5], ["Bi", "2c", 0.5, 0, 0.5]], "relaxed_in": "r²SCAN", "starting_structure": "a calculated one from the Alexandria database"}, "ground_state": {"method": "r²SCAN", "program": "dft", "energy_above_hull_meV_per_atom": 76, "magnetic_order": "ferromagnetic"}, "notes_on_the_results": {"notes": ["The anisotropy is not settled, since the spins' response to spin–orbit coupling could not be solved."]}, "run_times": {"this_calculation": ["r²SCAN single point with force-theorem magnetic anisotropy, stopped by an error (6 atoms, 288 k-points, spin-polarised): 28 s on 16 vCPUs (AMD EPYC)."]}}